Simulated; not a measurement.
{"material": "amorphous Ta₀.₇Ti₀.₃O₂.₃₅ on monolayer MoS₂", "family": "amorphous insulators on monolayer channels", "design": {"channel": "MoS2", "host": "Ta", "guest": "Ti", "share": 0.3, "nitrogen": 0}, "what": "one periodic stack of amorphous Ta₀.₇Ti₀.₃O₂.₃₅ and monolayer MoS₂, with two interfaces", "formula": "Mo12Ta24Ti10H8O84S24", "method": "A stack is periodic, with one perfect trigonal prismatic sheet of 12 formula units between the two faces of a film of the insulator. The film was melted and quenched alone by the learned potential PET-MAD, with every mass set to 25 u, and four hydrogens on each face, which extra anions balance (two H₂O in an oxide). Restraints kept it within 21 Å, the anions apart, and each hydrogen on an anion near its face. That potential, with D3's dispersion, laid the sheet on the film and set the stack's height. Then r²SCAN+rVV10 relaxed its atoms for up to about eight steps at Γ, and r²SCAN at one other k-point lined up the sheet and the film's middle by the potentials at their atoms. The insulator's edges are medians over 6 cells of the glass alone, which PET-MAD quenched and r²SCAN relaxed. They are from PBE0 with 1/ε∞ of exact exchange, in one snapshot of PET-MAD's zero-point and 300 K vibrations. The sheet is cut from the 2H crystal, as r²SCAN+rVV10 relaxes that. Its edges are the free sheet's in HSE06, each moved as spin–orbit coupling moves r²SCAN's. The code is our DFT code, but for the crystal, the spin–orbit shifts and the glass's ε∞, which are VASP's.", "check_against_measurements": {"summary": "This method failed its check, against 20 barriers for holes by photoemission on MoS₂ and WS₂ of one or more layers. A change of insulator was 1.31 eV off (root mean square), where 0.5 was allowed and predicting no change gives 1.28. The values were 1.0 eV off, and the worst, one each of TiO₂ and ZnO, 2.5 eV. Three changes of channel on silica were 0.95 eV off, against 0.57. Six conduction edges by internal photoemission were from 0.4 eV too low to 1.4 eV too high. These figures are from before hydrogen was tethered to the anions in the melt. The channel's gap, which the barrier for electrons subtracts, is unchecked, as are the density, the permittivity and the bonds.", "properties": {}}, "caveats": ["The barriers rest on the dipoles of the film's faces, which the potential and the assumed amount of hydrogen set, and the standard errors leave that out. The potential feels no long-range field, and nothing keeps a film unpolarised. So a stack's barriers are for the film's middle, between faces whose own can differ by 2 eV. An insulator that is grown on a sheet may meet it quite differently, and its screening of the sheet's gap isn't included.", "A stack has a gap if r²SCAN gives it over 0.3 eV at its one k-point. The others are averaged in, and the mean is unsound if they are the majority.", "By our own rule, a cell is partly crystallised if its cations' strongest Bragg peak is over half a perfect crystal's. Glassy ones have 0.15 to 0.4 of it, and some lie between.", "The hybrid's gaps of these glasses can miss those of real films by about 2 eV either way. Silica's is 9.9 eV against a measured 8.9 (Afanas'ev and Stesmans, 2000).", "The quick quench leaves defects in some films, such as molecules of water, or silicon with under four anions."], "this_stack": {"electron_barrier_ev": 0.584, "hole_barrier_ev": 2.525, "r2scan_gap_at_one_k_point_ev": 1.739}, "mean_of_all_stacks": {"electron_barrier_ev": 0.908, "hole_barrier_ev": 2.202, "percent_with_a_gap": 100.0}, "partly_crystallised": false, "strongest_bragg_peak_of_the_cations": 0.242, "closest_pair_across_without_hydrogen": {"atoms": "S–O", "angstrom": 2.87}, "hydrogens_on_no_anion": 0, "quench_ps": 14.1, "structure_from_learned_potential": {"lattice_angstrom": [[11.0, 0.0, 0.0], [-5.5, 9.526, 0.0], [0.0, 0.0, 25.783]], "sites_fractional": [["Mo", 0.1626, 0.6559, 0.0563], ["S", 0.8304, 0.3241, 0.9968], ["S", 0.8295, 0.3241, 0.1173], ["Mo", 0.33, 0.9907, 0.0565], ["S", 0.9956, 0.6571, 0.9965], ["S", 0.9967, 0.6563, 0.1172], ["Mo", 0.1628, 0.1574, 0.057], ["S", 0.8283, 0.8217, 0.9982], ["S", 0.8309, 0.8244, 0.1182], ["Mo", 0.3296, 0.49, 0.0574], ["S", 0.9959, 0.1579, 0.9972], ["S", 0.9969, 0.1583, 0.1177], ["Mo", 0.4967, 0.8245, 0.0574], ["S", 0.1634, 0.4892, 0.9966], ["S", 0.163, 0.491, 0.1173], ["Mo", 0.4968, 0.3235, 0.0568], ["S", 0.1617, 0.9903, 0.9966], ["S", 0.1638, 0.991, 0.1172], ["Mo", 0.6635, 0.6563, 0.0585], ["S", 0.3298, 0.324, 0.9968], ["S", 0.3304, 0.3236, 0.1173], ["Mo", 0.8299, 0.9905, 0.0575], ["S", 0.4983, 0.6589, 0.9987], ["S", 0.4959, 0.6574, 0.1181], ["Mo", 0.6631, 0.1578, 0.0568], ["S", 0.3305, 0.8239, 0.9962], ["S", 0.3282, 0.8219, 0.1161], ["Mo", 0.8298, 0.4899, 0.057], ["S", 0.4969, 0.1577, 0.9962], ["S", 0.4964, 0.1578, 0.1168], ["Mo", 0.9963, 0.8233, 0.0573], ["S", 0.6634, 0.4912, 0.9971], ["S", 0.6632, 0.4884, 0.1176], ["Mo", 0.9965, 0.3241, 0.0573], ["S", 0.6639, 0.9904, 0.9968], ["S", 0.6627, 0.9917, 0.1176], ["Ti", 0.615, 0.1943, 0.4331], ["O", 0.7304, 0.3218, 0.3817], ["O", 0.0695, 0.6249, 0.3601], ["O", 0.0193, 0.9932, 0.8098], ["O", 0.3935, 0.7159, 0.7616], ["Ta", 0.0354, 0.6845, 0.6502], ["O", 0.3217, 0.7814, 0.4339], ["O", 0.9056, 0.1837, 0.536], ["Ta", 0.3876, 0.1994, 0.3407], ["Ta", 0.9413, 0.1469, 0.6039], ["O", 0.7751, 0.2807, 0.7349], ["O", 0.5662, 0.043, 0.4834], ["Ta", 0.7402, 0.9926, 0.3572], ["Ti", 0.1504, 0.7558, 0.4106], ["O", 0.1927, 0.5596, 0.2741], ["O", 0.9175, 0.4019, 0.4837], ["O", 0.1057, 0.3691, 0.4171], ["O", 0.0821, 0.7455, 0.2558], ["O", 0.1334, 0.5248, 0.5502], ["Ta", 0.323, 0.0365, 0.6984], ["O", 0.9085, 0.4888, 0.6739], ["O", 0.2091, 0.0942, 0.7301], ["Ta", 0.5981, 0.7817, 0.574], ["Ti", 0.4956, 0.3856, 0.4933], ["O", 0.452, 0.5536, 0.8944], ["O", 0.374, 0.043, 0.8701], ["O", 0.256, 0.0656, 0.2935], ["O", 0.4102, 0.627, 0.5811], ["O", 0.8768, 0.0936, 0.7822], ["O", 0.7852, 0.937, 0.6061], ["Ta", 0.952, 0.2526, 0.4646], ["O", 0.2113, 0.1779, 0.3838], ["O", 0.7487, 0.7443, 0.5387], ["O", 0.1065, 0.8048, 0.833], ["Ta", 0.7076, 0.5672, 0.5989], ["O", 0.3484, 0.9408, 0.7615], ["O", 0.1105, 0.3204, 0.6157], ["O", 0.8724, 0.4383, 0.2817], ["O", 0.9009, 0.8551, 0.7302], ["O", 0.0665, 0.0688, 0.58], ["O", 0.6528, 0.8565, 0.701], ["O", 0.619, 0.8013, 0.8367], ["Ta", 0.4383, 0.6556, 0.8377], ["O", 0.5656, 0.9943, 0.3853], ["O", 0.6363, 0.6847, 0.6317], ["O", 0.9506, 0.0593, 0.6765], ["O", 0.0722, 0.7239, 0.5796], ["O", 0.6266, 0.2373, 0.8382], ["Ta", 0.7521, 0.1892, 0.8103], ["O", 0.1412, 0.9844, 0.4833], ["Ta", 0.9512, 0.785, 0.7918], ["O", 0.1213, 0.2972, 0.3134], ["O", 0.3548, 0.7652, 0.8618], ["O", 0.6084, 0.0224, 0.7714], ["Ta", 0.2771, 0.3948, 0.3878], ["O", 0.9161, 0.0055, 0.3653], ["Ti", 0.9405, 0.4625, 0.7515], ["O", 0.6162, 0.8394, 0.3147], ["O", 0.7995, 0.1469, 0.4233], ["O", 0.3242, 0.5039, 0.677], ["O", 0.302, 0.0586, 0.6258], ["Ti", 0.7314, 0.2852, 0.3154], ["Ta", 0.0588, 0.0059, 0.4196], ["O", 0.5459, 0.2256, 0.3006], ["O", 0.449, 0.6355, 0.2455], ["O", 0.7534, 0.0781, 0.8649], ["O", 0.1837, 0.6333, 0.6468], ["O", 0.8933, 0.8215, 0.4362], ["O", 0.546, 0.9143, 0.5818], ["Ti", 0.4249, 0.7073, 0.305], ["O", 0.1244, 0.5295, 0.7471], ["O", 0.6022, 0.3061, 0.4805], ["O", 0.3603, 0.5824, 0.3604], ["Ta", 0.8258, 0.9506, 0.8454], ["O", 0.7859, 0.1506, 0.3135], ["O", 0.0469, 0.6889, 0.4692], ["O", 0.813, 0.751, 0.8362], ["O", 0.1404, 0.2918, 0.7482], ["O", 0.4477, 0.1551, 0.4022], ["O", 0.3699, 0.4107, 0.4477], ["O", 0.8249, 0.2122, 0.6384], ["O", 0.4236, 0.9222, 0.6674], ["O", 0.1489, 0.9058, 0.3854], ["O", 0.5578, 0.7725, 0.4982], ["O", 0.5176, 0.1817, 0.6995], ["Ta", 0.5132, 0.8831, 0.4468], ["O", 0.3537, 0.8312, 0.3051], ["Ta", 0.2626, 0.9067, 0.266], ["Ta", 0.0324, 0.0988, 0.7447], ["O", 0.1986, 0.4822, 0.8548], ["O", 0.4038, 0.5095, 0.7893], ["Ti", 0.0448, 0.5866, 0.292], ["O", 0.5515, 0.4821, 0.5533], ["O", 0.0236, 0.125, 0.4612], ["O", 0.5948, 0.1849, 0.6036], ["O", 0.3351, 0.9712, 0.5427], ["O", 0.4083, 0.376, 0.3362], ["O", 0.8731, 0.7209, 0.6406], ["O", 0.9199, 0.3697, 0.8155], ["O", 0.3392, 0.2378, 0.5278], ["Ti", 0.802, 0.8497, 0.6684], ["Ta", 0.2176, 0.0592, 0.5489], ["Ta", 0.7063, 0.2849, 0.6646], ["O", 0.6636, 0.8452, 0.4161], ["O", 0.3522, 0.9644, 0.2079], ["Ti", 0.4518, 0.0106, 0.5967], ["Ti", 0.267, 0.4853, 0.7425], ["O", 0.9021, 0.9751, 0.9061], ["O", 0.1411, 0.8371, 0.6917], ["Ta", 0.3024, 0.8897, 0.8323], ["Ta", 0.7175, 0.7397, 0.4658], ["Ta", 0.5071, 0.8806, 0.7258], ["O", 0.6591, 0.4301, 0.6481], ["O", 0.9089, 0.6071, 0.766], ["O", 0.635, 0.5563, 0.4518], ["O", 0.8259, 0.522, 0.5589], ["Ta", 0.9999, 0.5691, 0.5256], ["Ta", 0.2357, 0.5188, 0.6136], ["H", 0.5426, 0.668, 0.2329], ["H", 0.1809, 0.467, 0.2697], ["H", 0.0236, 0.2605, 0.323], ["H", 0.1262, 0.214, 0.305], ["H", 0.537, 0.5615, 0.908], ["H", 0.1929, 0.396, 0.8661], ["H", 0.5321, 0.178, 0.8532], ["H", 0.1048, 0.4568, 0.8421]]}, "structure_after_r2scan": {"lattice_angstrom": [[11.0, 0.0, 0.0], [-5.5, 9.526, 0.0], [0.0, 0.0, 25.783]], "sites_fractional": [["Mo", 0.2077, 0.642, 0.0621], ["S", 0.8738, 0.3087, 0.002], ["S", 0.8734, 0.3084, 0.1232], ["Mo", 0.3735, 0.9753, 0.0621], ["S", 0.0405, 0.6418, 0.0017], ["S", 0.0417, 0.6427, 0.123], ["Mo", 0.2068, 0.1422, 0.062], ["S", 0.8731, 0.8077, 0.0021], ["S", 0.8754, 0.8099, 0.1234], ["Mo", 0.3733, 0.4747, 0.0629], ["S", 0.0401, 0.1426, 0.0019], ["S", 0.0405, 0.1417, 0.123], ["Mo", 0.5406, 0.8096, 0.0624], ["S", 0.2071, 0.4746, 0.002], ["S", 0.2067, 0.4755, 0.1233], ["Mo", 0.5407, 0.3086, 0.0626], ["S", 0.2066, 0.9751, 0.0013], ["S", 0.2066, 0.976, 0.122], ["Mo", 0.7088, 0.642, 0.0636], ["S", 0.3745, 0.3095, 0.0018], ["S", 0.3732, 0.3077, 0.1231], ["Mo", 0.8736, 0.9752, 0.0623], ["S", 0.5427, 0.6421, 0.0032], ["S", 0.5403, 0.6426, 0.1235], ["Mo", 0.7067, 0.1419, 0.0624], ["S", 0.3742, 0.8088, 0.0013], ["S", 0.3739, 0.8085, 0.1223], ["Mo", 0.8742, 0.4754, 0.0627], ["S", 0.5406, 0.1424, 0.0016], ["S", 0.5397, 0.1413, 0.1229], ["Mo", 0.0404, 0.8088, 0.0622], ["S", 0.7077, 0.4759, 0.0023], ["S", 0.7076, 0.4743, 0.1236], ["Mo", 0.0403, 0.3086, 0.0628], ["S", 0.707, 0.9755, 0.0017], ["S", 0.7071, 0.9756, 0.123], ["Ti", 0.6038, 0.1988, 0.4319], ["O", 0.7151, 0.326, 0.3807], ["O", 0.0513, 0.6178, 0.358], ["O", 0.0105, 0.999, 0.8078], ["O", 0.3805, 0.7238, 0.7617], ["Ta", 0.0264, 0.6896, 0.6479], ["O", 0.3162, 0.7845, 0.4299], ["O", 0.8995, 0.1915, 0.5353], ["Ta", 0.3692, 0.1965, 0.3411], ["Ta", 0.9333, 0.1525, 0.6031], ["O", 0.7645, 0.2853, 0.732], ["O", 0.5587, 0.0483, 0.4817], ["Ta", 0.74, 0.0104, 0.3552], ["Ti", 0.1426, 0.7534, 0.4066], ["O", 0.0975, 0.4815, 0.2728], ["O", 0.9018, 0.4044, 0.4826], ["O", 0.1067, 0.3805, 0.4235], ["O", 0.0715, 0.7426, 0.2557], ["O", 0.1208, 0.5262, 0.5501], ["Ta", 0.3126, 0.0418, 0.6958], ["O", 0.8972, 0.4916, 0.6695], ["O", 0.1995, 0.0997, 0.7277], ["Ta", 0.5895, 0.7855, 0.572], ["Ti", 0.4872, 0.3893, 0.4926], ["O", 0.4164, 0.5639, 0.8966], ["O", 0.3618, 0.0513, 0.8663], ["O", 0.2422, 0.0597, 0.294], ["O", 0.4007, 0.6307, 0.5801], ["O", 0.8705, 0.1038, 0.7809], ["O", 0.7768, 0.9413, 0.6034], ["Ta", 0.9435, 0.2585, 0.464], ["O", 0.1998, 0.1795, 0.3846], ["O", 0.7394, 0.7474, 0.5364], ["O", 0.0972, 0.8095, 0.8291], ["Ta", 0.6996, 0.5723, 0.5975], ["O", 0.3413, 0.9485, 0.7583], ["O", 0.1045, 0.3245, 0.615], ["O", 0.8241, 0.4559, 0.282], ["O", 0.8886, 0.862, 0.7284], ["O", 0.058, 0.0727, 0.5785], ["O", 0.6381, 0.86, 0.6979], ["O", 0.6142, 0.8101, 0.8376], ["Ta", 0.4329, 0.6685, 0.8373], ["O", 0.5591, 0.0024, 0.3832], ["O", 0.6269, 0.6893, 0.6299], ["O", 0.9403, 0.0641, 0.6747], ["O", 0.0636, 0.7312, 0.5775], ["O", 0.6135, 0.2402, 0.8343], ["Ta", 0.7423, 0.1948, 0.8082], ["O", 0.1325, 0.9887, 0.4818], ["Ta", 0.9408, 0.7902, 0.7894], ["O", 0.1111, 0.297, 0.3245], ["O", 0.3471, 0.7758, 0.8602], ["O", 0.6006, 0.0257, 0.7693], ["Ta", 0.27, 0.4005, 0.3873], ["O", 0.913, 0.0192, 0.3622], ["Ti", 0.928, 0.4688, 0.7481], ["O", 0.619, 0.853, 0.3124], ["O", 0.7936, 0.156, 0.4203], ["O", 0.3132, 0.5135, 0.6785], ["O", 0.2929, 0.0649, 0.6231], ["Ti", 0.7094, 0.2893, 0.314], ["Ta", 0.0491, 0.007, 0.4193], ["O", 0.5238, 0.2166, 0.2999], ["O", 0.3951, 0.6349, 0.2489], ["O", 0.7456, 0.0862, 0.8628], ["O", 0.1755, 0.6412, 0.6444], ["O", 0.8835, 0.8229, 0.433], ["O", 0.5375, 0.918, 0.5798], ["Ti", 0.431, 0.7239, 0.3094], ["O", 0.1103, 0.5345, 0.7419], ["O", 0.5951, 0.311, 0.4804], ["O", 0.3557, 0.5894, 0.3614], ["Ta", 0.8205, 0.9588, 0.8452], ["O", 0.7753, 0.1622, 0.3107], ["O", 0.0458, 0.6929, 0.467], ["O", 0.8055, 0.7566, 0.8348], ["O", 0.1337, 0.2973, 0.7467], ["O", 0.433, 0.1552, 0.4029], ["O", 0.363, 0.4117, 0.4469], ["O", 0.8152, 0.2144, 0.6366], ["O", 0.4115, 0.9258, 0.6648], ["O", 0.1383, 0.9039, 0.3836], ["O", 0.5508, 0.7783, 0.4962], ["O", 0.5086, 0.1856, 0.6961], ["Ta", 0.5067, 0.8894, 0.4443], ["O", 0.3335, 0.8194, 0.3123], ["Ta", 0.2513, 0.8997, 0.2691], ["Ta", 0.0224, 0.1045, 0.7432], ["O", 0.1816, 0.4833, 0.8375], ["O", 0.405, 0.525, 0.788], ["Ti", 0.007, 0.5762, 0.2903], ["O", 0.5415, 0.4878, 0.5523], ["O", 0.9999, 0.1176, 0.4593], ["O", 0.5871, 0.1909, 0.6002], ["O", 0.3255, 0.973, 0.5407], ["O", 0.3996, 0.3773, 0.3371], ["O", 0.8634, 0.7259, 0.6386], ["O", 0.9076, 0.3783, 0.8123], ["O", 0.3304, 0.2411, 0.5271], ["Ti", 0.7901, 0.855, 0.6668], ["Ta", 0.2087, 0.0629, 0.5482], ["Ta", 0.6961, 0.2894, 0.6618], ["O", 0.6582, 0.8555, 0.4143], ["O", 0.3487, 0.9469, 0.2127], ["Ti", 0.444, 0.0152, 0.5939], ["Ti", 0.2568, 0.4912, 0.7451], ["O", 0.8922, 0.9809, 0.9061], ["O", 0.1313, 0.8437, 0.6892], ["Ta", 0.2936, 0.8975, 0.8296], ["Ta", 0.708, 0.7442, 0.4633], ["Ta", 0.4935, 0.8856, 0.7241], ["O", 0.6474, 0.4343, 0.6465], ["O", 0.8964, 0.6147, 0.7601], ["O", 0.6254, 0.5606, 0.4502], ["O", 0.8176, 0.5277, 0.5575], ["Ta", 0.9919, 0.5728, 0.5237], ["Ta", 0.2283, 0.5235, 0.6142], ["H", 0.4504, 0.6463, 0.218], ["H", 0.1621, 0.4759, 0.2488], ["H", 0.0644, 0.3414, 0.3065], ["H", 0.0513, 0.1958, 0.3238], ["H", 0.4727, 0.5767, 0.9271], ["H", 0.1812, 0.412, 0.8593], ["H", 0.5193, 0.1847, 0.8504], ["H", 0.0831, 0.4598, 0.8332]]}, "definitions": "The barrier for holes is the channel's valence edge less the insulator's, and that for electrons is the insulator's conduction edge less the channel's. By our own rule, the glass's valence edge passes over one filled level for every 20 anions, which in oxides usually puts it 0.2 to 0.7 eV under the highest, and with nitrogen can put it further. Its conduction edge passes over up to as many empty levels that are spread over fewer than ten atoms.", "run_times": ["r²SCAN and HSE06 on the channel in our DFT code, 2 runs (3 to 12 atoms): 8 to 30 s each on 16 vCPUs (AMD EPYC, Intel Xeon).", "melt, quench and vibrations of the glass with PET-MAD, 6 runs (97 atoms): 1,392 to 2,177 s each on 4 vCPUs (AMD EPYC).", "r²SCAN relaxation of the glass in our DFT code, 6 runs (97 atoms): 193 to 1,051 s each on 16 vCPUs (AMD EPYC, Intel Xeon).", "levels of the glass in our DFT code, once with HSE06 and twice with dielectric-dependent PBE0, 6 runs (97 atoms): 262 to 552 s each on 16 vCPUs (AMD EPYC, Intel Xeon).", "melt and quench of the film with PET-MAD, 16 runs (126 atoms): 960 to 2,723 s each on 4 vCPUs (AMD EPYC, Intel Xeon).", "relaxation of the sheet on the film with PET-MAD and D3, 16 runs (162 atoms): 347 to 624 s each on 4 vCPUs (AMD EPYC).", "r²SCAN+rVV10 relaxation of the stack in our DFT code, 16 runs (162 atoms): 69 to 230 s each on 16 vCPUs (AMD EPYC, Intel Xeon)."]}